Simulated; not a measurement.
{"formula": "Ba2ZrS4", "space_group": "I4/mmm", "property": "phonon spectrum", "method": {"name": "harmonic phonons by finite displacements in r²SCAN+rVV10", "program": "Our DFT code for the forces and phonopy 4.13 for the interpolation, with our own scripts for the force constants and sums", "known_error": "In our tests of r²SCAN, 11 of 136 crystals with a measured structure had an imaginary mode, and in 7 crystals whose lowest mode was at 20i to 73i cm⁻¹, VASP's lay within 9 cm⁻¹ of it."}, "notes": ["The force constants are from frozen waves at 4 distinct wavevectors, on a superlattice that is at least 9 Å across.", "The LO–TO splitting is from Born charges and ε∞ found by perturbation theory in our DFT code with r²SCAN.", "The optical frequencies at Γ are without the shift of the longitudinal modes.", "The zone's boundary is listed only where a wave doubles the cell.", "The dispersion's lines are in the reciprocal axes of the conventional cell, and run from Γ up to the wave that doubles the primitive cell. A point with * is interpolated, which is least sure for the lowest branches, and can make a real mode imaginary. At ζ = 0 the longitudinal modes have their shift for that direction. On a superlattice under 10 Å across, a low mode with * can be off by half or more, as one was in our test of HfVGe.", "A negative frequency is an imaginary one.", "Wavevectors q are in the reciprocal axes of the conventional cell."], "caution": "Some of these results are doubtful; see the notes after them.", "values": {"has_imaginary_modes": true, "most_imaginary_frequency_cm-1": -28, "most_imaginary_at": "q = (1/2, 1/2, 0)", "highest_frequency_cm-1": 467, "optical_frequencies_at_gamma_cm-1": [58, 58, 60, 60, 93, 93, 115, 122, 122, 127, 130, 130, 146, 169, 267, 316, 367, 367], "highest_longitudinal_frequency_at_gamma_cm-1": 439, "frequencies_at_zone_boundary_cm-1": {"q = (1/2, 1/2, 0)": [-28, 27, 54, 58, 61, 75, 76, 96, 101, 109, 134, 138, 191, 194, 224, 254, 255, 268, 273, 351, 467], "q = (0, 0, 1)": [31, 31, 54, 54, 69, 69, 86, 101, 102, 104, 104, 118, 118, 123, 123, 144, 213, 323, 340, 368, 368], "q = (1/2, 0, 1/2)": [45, 53, 55, 61, 69, 82, 82, 101, 101, 126, 128, 129, 161, 169, 174, 204, 256, 282, 286, 365, 444]}, "dispersion_cm-1": {"(ζ, 0, 0)": {"ζ = 0": [0, 0, 0, 58, 58, 60, 68, 93, 105, 115, 122, 127, 130, 130, 146, 169, 209, 267, 316, 367, 439], "ζ = 1/4*": [34, 36, 57, 57, 65, 65, 95, 97, 99, 116, 131, 131, 147, 152, 161, 185, 225, 269, 303, 366, 445], "ζ = 1/2*": [45, 52, 56, 65, 69, 77, 81, 100, 101, 128, 129, 132, 166, 167, 169, 204, 257, 278, 289, 365, 444], "ζ = 3/4*": [46, 46, 54, 65, 69, 81, 85, 98, 104, 113, 117, 122, 143, 147, 158, 191, 212, 292, 299, 366, 431], "ζ = 1": [31, 31, 54, 54, 69, 69, 86, 101, 102, 104, 104, 118, 118, 123, 123, 144, 213, 323, 340, 368, 368]}, "(ζ, ζ, 0)": {"ζ = 0": [0, 0, 0, 58, 58, 60, 68, 93, 105, 115, 122, 127, 130, 130, 146, 169, 209, 267, 316, 367, 439], "ζ = 1/8*": [25, 38, 46, 56, 59, 71, 85, 115, 115, 117, 120, 123, 128, 134, 162, 175, 215, 267, 308, 365, 446], "ζ = 1/4*": [35, 54, 55, 60, 65, 91, 93, 98, 103, 112, 127, 140, 174, 180, 181, 184, 229, 269, 293, 359, 456], "ζ = 3/8*": [22, 39, 56, 62, 74, 75, 81, 97, 101, 106, 134, 140, 189, 190, 212, 233, 245, 269, 279, 353, 464], "ζ = 1/2": [-28, 27, 54, 58, 61, 75, 76, 96, 101, 109, 134, 138, 191, 194, 224, 254, 255, 268, 273, 351, 467]}, "(0, 0, ζ)": {"ζ = 0": [0, 0, 0, 58, 58, 60, 60, 93, 93, 115, 122, 122, 130, 130, 132, 146, 208, 316, 354, 367, 367], "ζ = 1/4*": [12, 12, 28, 57, 57, 61, 61, 94, 94, 110, 122, 122, 130, 130, 131, 145, 209, 316, 352, 367, 367], "ζ = 1/2*": [22, 22, 55, 56, 56, 65, 65, 96, 96, 100, 121, 121, 127, 127, 128, 145, 211, 318, 348, 367, 367], "ζ = 3/4*": [29, 29, 54, 54, 68, 68, 79, 91, 101, 101, 117, 120, 120, 124, 124, 144, 212, 321, 343, 367, 367], "ζ = 1": [31, 31, 54, 54, 69, 69, 86, 101, 102, 104, 104, 118, 118, 123, 123, 144, 213, 323, 340, 368, 368]}}, "density_of_states": {"bin_width_cm-1": 25, "percent_of_modes": [1, 8, 14, 17, 11, 10, 5, 7, 5, 2, 4, 6, 1, 0, 5, 0, 0, 2, 2], "percent_imaginary": 0.2}, "mean_frequency_cm-1": null, "zero_point_energy_meV_per_atom": null, "vibrational_entropy_J_per_K_mol_atoms": null, "isochoric_heat_capacity_J_per_K_mol_atoms": null}, "structure": {"cell": {"a": 4.959, "c": 15.761}, "sites": [["Ba", "4e", 0, 0, 0.3582], ["Zr", "2a", 0, 0, 0], ["S", "4c", 0, 0.5, 0], ["S", "4e", 0, 0, 0.1636]], "relaxed_in": "r²SCAN+rVV10", "starting_structure": "a calculated one from the Materials Project"}, "ground_state": {"method": "r²SCAN+rVV10", "program": "our DFT code", "energy_above_hull_meV_per_atom": 0, "magnetic_order": "none"}, "notes_on_the_results": {"notes": ["There are imaginary modes at 1 of the 4 wavevectors that were calculated. The lowest calculated mode is 28i cm⁻¹ at q = (1/2, 1/2, 0). It has 69% of its kinetic energy on S and 31% on Ba. S moves furthest. So the crystal would distort at 0 K, unless zero-point motion prevents it. Heat can make such a structure stable, which harmonic phonons can't show.", "The sums over the modes don't count as values, since they need every mode to be real. With every imaginary mode, which is 0.2% of all, taken as a real one of the same size, the sums over the zone give a mean frequency of 159 cm⁻¹, a zero-point energy of 29.5 meV per atom, and at 298 K an entropy of 38.1 and a heat capacity of 23.3 J/(K·mol of atoms). The lowest gap in the spectrum runs from 258 to 267 cm⁻¹.", "The remaining notes are on the crystal's structure and ground state.", "At its size, the gap in r²SCAN+rVV10 is typically 20 to 40% too narrow, by our tests, and can be under half the real one."]}, "run_times": {"this_property": ["Our DFT code, r²SCAN+rVV10 single point (7 atoms, 288 k-points): 16 s on 4 vCPUs (AMD EPYC).", "Our DFT code, r²SCAN+rVV10 single point, 24 runs: from 12 s (7 atoms, 288 k-points) to 21 s (14 atoms, 144 k-points) on 16 vCPUs (AMD EPYC), summing to 7.2 min.", "Our DFT code, r²SCAN DFPT permittivity and Born charges with their ground state (7 atoms, 147 k-points, 1,176-point k-mesh for the density and further k-points of its own for the field's response): 36 s on 16 vCPUs (AMD EPYC).", "phonopy, phonon spectrum and thermal properties from given force constants (7 atoms): 2 s on 4 vCPUs (AMD EPYC).", "phonopy, phonon density of states from given force constants (7 atoms): 2 s on 4 vCPUs (AMD EPYC).", "phonopy, phonon dispersion from given force constants (7 atoms): 2 s on 4 vCPUs (AMD EPYC).", "Together these used 2.1 vCPU-hours."]}}